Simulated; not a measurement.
{"formula": "PuZrF7", "space_group": "P2_1", "property": "band gap", "method": {"name": "HSE06, without phonons or spin–orbit coupling", "program": "dft", "known_error": "We have no test on such magnets, and in our tests on four magnetic dioxides of actinides HSE06 missed the measured gap by 0.3 eV on average."}, "notes": ["Spin–orbit coupling, which is left out, splits a partly filled f shell, and may change this gap markedly.", "The remaining notes are on the crystal's structure and ground state.", "A partly filled 5f shell has several states in r²SCAN, and a calculation can end in one that is up to 0.1 eV per atom above the lowest, with another gap and another ranking of the magnetic orders.", "r²SCAN puts the filled 5f levels of plutonium too high and the empty ones too low, so the real gap may be much wider than r²SCAN's, as it was by 1.5 to 2 eV in our tests of three dioxides.", "r²SCAN can choose the wrong magnetic order, or give one to a crystal that really has none."], "caution": "The crystal's structure or ground state is in some doubt; see the notes after the results.", "values": {"band_gap_eV": 3.62, "gap_type": "direct", "valence_top_at": "Γ", "conduction_bottom_at": "Γ", "least_direct_gap_eV": 3.62, "band_gap_with_spin_orbit_eV": null}, "structure": {"cell": {"a": 6.241, "b": 5.849, "c": 8.498, "beta": 101.99}, "sites": [["Pu", "2a", 0.1653, 0, 0.182], ["Zr", "2a", 0.303, 0.0103, 0.7183], ["F", "2a", 0.0654, 0.6827, 0.0218], ["F", "2a", 0.0516, 0.7938, 0.7105], ["F", "2a", 0.1053, 0.2835, 0.7181], ["F", "2a", 0.2517, 1.0043, 0.4785], ["F", "2a", 0.3564, 0.0174, 0.962], ["F", "2a", 0.4507, 0.7368, 0.2791], ["F", "2a", 0.4697, 0.2591, 0.2594]], "relaxed_in": "r²SCAN", "starting_structure": "a guess, made by putting other elements into another crystal's structure, and relaxing or resizing it with learned potentials"}, "ground_state": {"method": "r²SCAN", "program": "dft", "energy_above_hull_meV_per_atom": 48, "band_gap_eV": 1.01, "band_gap_with_spin_orbit_eV": 0.85, "magnetic_order": "ferromagnetic", "kind_of_order_is_decided_in_this_method": false}, "notes_on_the_results": {"notes": ["Both edges belong to the majority spin.", "HSE06 with spin–orbit coupling isn't set up here for magnets. The change that the coupling makes in r²SCAN would leave a gap of 3.46 eV, but what it does to this partly filled shell there needn't hold in HSE06.", "The remaining notes are on the crystal's structure and ground state.", "The ground state's moments on plutonium are the spins alone, without the orbital moments that spin–orbit coupling brings. The real moments on plutonium, and their order, may be quite different, or they may vanish.", "The magnetic order is undecided, since the lowest states are too close to rank with confidence."]}, "run_times": {"this_property": ["HSE06 single point with band energies, 2 runs (18 atoms, 24 k-points, bands at 5 k-points, spin-polarised): 11 min each on 16 vCPUs (Intel Xeon).", "PBEsol+U single point, 2 runs (18 atoms, 12 k-points, spin-polarised): 35 s to 2.9 min each on 4 vCPUs (Intel Xeon).", "PBEsol+U search for the lowest filling of the orbitals (18 atoms, 12 k-points, spin-polarised, light settings): 3.9 min on 4 vCPUs (Intel Xeon).", "Together these used 6.4 vCPU-hours."]}}